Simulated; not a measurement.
{"formula": "CoCl2·4H2O", "space_group": "P2_1/c", "property": "magnetic ground state among collinear orders", "method": {"name": "r²SCAN+U+rVV10 (U = 2.3 eV on Co)", "program": "dft", "known_error": "On oxides and halides with a U in our tests, it told rightly whether a magnet has a net moment or is an antiferromagnet in 158 of 184, missed measured ordered moments by 0.3 μB on average, and gave an order to 10 of 11 that really have none. Its competing phases and elements may have used any of our builds. Put on one zero, their energies agreed within 0.13 meV per atom in nine of ten, but about one magnetic run in fifty ended in another state."}, "notes": ["The moments are spins alone, and a site's is that within a sphere whose radius is about 0.4 of its atom's shortest bond.", "In our tests on oxides, the gap in r²SCAN with a U missed measured ones by 0.5 eV on average, and was about as often too wide as too narrow."], "caution": "Some of these results are doubtful; see the notes after them.", "values": {"magnetic_order": "antiferromagnetic", "kind_of_order_is_decided_in_this_method": false, "net_moment_μB_per_formula_unit": 0.0, "site_moments_μB": {"Co": [2.62, -2.62]}, "list_of_orders": [{"order": "the ground state's order (spins opposed in none of the Co–Co pairs at 5.40 Å, none at 5.48 Å and half at 5.94 Å)", "energy_meV_per_magnetic_atom": -0.8}, {"order": "spins opposed in half of the Co–Co pairs at 5.40 Å, half at 5.48 Å and 3/4 at 5.94 Å", "energy_meV_per_magnetic_atom": -0.6}, {"order": "spins opposed in all of the Co–Co pairs at 5.40 Å, none at 5.48 Å and half at 5.94 Å", "energy_meV_per_magnetic_atom": -0.6}, {"order": "spins opposed in half of the Co–Co pairs at 5.40 Å, half at 5.48 Å and 1/4 at 5.94 Å", "energy_meV_per_magnetic_atom": -0.6}, {"order": "parallel spins", "energy_meV_per_magnetic_atom": 0}]}, "structure": {"cell": {"a": 5.943, "b": 9.098, "c": 11.502, "beta": 110.18}, "sites": [["Co", "4e", 0.2484, 0.1679, 0.238], ["O", "4e", 0.036, 0.6188, 0.1948], ["O", "4e", 0.1696, 0.527, 0.6392], ["O", "4e", 0.4941, 0.0343, 0.3704], ["O", "4e", 0.4869, 0.7261, 0.3352], ["H", "4e", -0.0014, 0.1557, 0.3899], ["H", "4e", 0.0095, 0.5658, 0.5978], ["H", "4e", 0.0516, 0.5126, 0.1856], ["H", "4e", 0.2839, 0.5764, 0.6086], ["H", "4e", 0.3243, 0.6902, 0.289], ["H", "4e", 0.3745, 0.5648, 0.0565], ["H", "4e", 0.4766, 0.1933, 0.0789], ["H", "4e", 0.4958, 0.0714, 0.642], ["Cl", "4e", 0.0325, 0.6925, 0.9306], ["Cl", "4e", 0.3519, 0.1348, 0.8877]], "relaxed_in": "r²SCAN+U+rVV10 (U = 2.3 eV on Co)", "starting_structure": "a calculated one from the Materials Project"}, "ground_state": {"method": "r²SCAN+U+rVV10", "program": "dft", "energy_above_hull_meV_per_atom": 0}, "notes_on_the_results": {"notes": ["By their coarse meshes of k-points, the list's energies can be several meV off.", "The lowest orders that were compared lie within 1 meV per magnetic atom of each other, so in this method the crystal would order only below about 10 K, if at all, unless other pairs of spins couple more strongly.", "The magnetic order is undecided, since the lowest states are too close to rank with confidence. One of them has a net moment of 1.5 μB per formula unit, and the values are for another. Spins are parallel out to 5.48 Å, and opposed in half of the Co–Co pairs at 5.94 Å and in all at 6.07 Å. The spins form alternating (001) layers, 5.4 Å apart.", "This is the lowest state found from 14 collinear starts. The list's distances and energies, per Co, are from rougher runs with fewer k-points, on the structure relaxed from parallel spins. With the full k-points, and relaxed only where that promised a gain, this state lies 0.8 meV per Co below parallel spins. Relaxing this order promised next to no gain, so its structure is the one to which the parallel start relaxed. In the rougher runs, an opposed order at −0.3 meV per Co has a gap in r²SCAN+U+rVV10 that is 0.07 eV wider than parallel spins'. The list leaves out further states, from −0.6 up.", "The electrons with a U may settle in several states, and this is the lowest that a search found in this cell."]}}